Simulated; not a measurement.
{"formula": "Cr2O3", "space_group": "R-3c", "property": "the elastic constants, and the bulk, shear and Young's moduli", "method": {"name": "small strains, starting from the crystal as relaxed in AM05", "program": "VASP 6.6.1", "run_in": "AM05", "as_run": ["VASP strained the relaxed crystal, in AM05."], "in_general": "The cell is strained slightly along each independent direction, its atoms are relaxed, and the elastic constants are read from the stresses, in the ground state's own method and magnetic order. The moduli are Hill's means for a dense polycrystal at 0 K. They say how a perfect crystal gives at first, and nothing of when it yields or breaks. Our DFT code, VASP or ABINIT gives the forces and stresses, and our own scripts fit the constants to them. Outside our DFT code they also relax the atoms, and they correct VASP's stress for its cutoff."}, "notes": ["VASP strained the relaxed crystal, in AM05."], "structure": {"cell": {"a": 4.833, "c": 13.767}, "sites": [["Cr", "12c", 0, 0, 0.1568], ["O", "18e", 0.3162, 0, 0.25]], "relaxed_in": "AM05", "starting_structure": "a measured one from the Crystallography Open Database"}, "values": {"bulk_modulus_in_GPa": 211, "shear_modulus_in_GPa": 95, "Young's_modulus_in_GPa": 248}, "notes_on_the_results": {"notes": ["Elastic constants in GPa (atoms relaxed under strains of about 1%, x along a and y in the plane of a and b): C₁₁ = 290, C₁₂ = 131, C₁₃ = 185, C₃₃ = 348, C₄₄ = 154, C₁₄ = −36.9.", "A polycrystal, by Hill's mean: bulk modulus 211 GPa, shear modulus 95.2 GPa, Young's modulus 248 GPa, Poisson's ratio 0.30."]}, "run_times": {"this_calculation": ["The learned potential PET-OMat, finite-difference Hessian to precondition DFT's relaxation, 5 runs (10 atoms): 11 to 12 s each on 4 vCPUs (AMD EPYC), summing to 56 s.", "VASP, AM05 relaxation in a fixed cell for the elastic constants, 5 runs (10 atoms, 6×6×6 k-mesh, spin-polarised): from 2.4 min (3 steps) to 8.3 min (5 steps) on 16 vCPUs (AMD EPYC), summing to 32 min.", "Together these used 8.7 vCPU-hours."]}}